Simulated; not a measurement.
{"formula": "LaWFe11", "space_group": "Imm2", "property": "electric field gradients and quadrupole couplings", "method": {"name": "r²SCAN", "program": "dft", "known_error": "In our tests on 74 crystals, none a known magnet or with a U, 83 quadrupole couplings lay typically 10% from the measured ones, but small ones can be far off, and in four salts with nearly degenerate d orbitals Fe's Mössbauer splittings were mostly 1.6 to 3 times too large."}, "notes": ["The gradients are for atoms at rest. Vzz is the tensor's principal value of largest size. A coupling is the size of eQVzz/h, for the isotope's tabulated quadrupole moment Q (Stone, IAEA, INDC(NDS)-0833, 2021). A site's number counts its element's sites in the structure's order.", "Spin–orbit coupling is left out, which can move the gradients at and beside W. In our tests it moved some heavy elements' by next to nothing, and Bi's in Bi₂Se₃ by over half.", "We haven't compared a gradient at W with measurement, so the known error doesn't cover it.", "The gradients are those of the magnetic state, whose order, uneven filling of the orbitals or slight distortion can give a site a gradient or an asymmetry that the structure's symmetry forbids. Where it makes a site's atoms differ, the largest is given. An NQR line leaves out the hyperfine field of that order, which would split it.", "The remaining notes are on the crystal's structure and ground state.", "r²SCAN puts the magnetic metals Cr, Fe and Co too low in energy beside many of their compounds, so one that has been made can seem unstable, most of all where that element is among its competing phases.", "The magnetic orders were compared without spin–orbit coupling, which is strong on W, and can change which is lowest.", "r²SCAN can give a metal moments that are too large, or that the real one lacks, and can choose the wrong order."], "caution": "Some of these results are doubtful; see the notes after them.", "values": {"sites": {"La": {"Vzz_1e21_V_per_m2": 9.28, "asymmetry": 0.26, "Vzz_axis": "along a", "isotope": "139La", "quadrupole_coupling_size_MHz": 46.2, "highest_NQR_line_MHz": 9.84}, "W": {"Vzz_1e21_V_per_m2": 16.1, "asymmetry": 0.99}, "Fe1": {"Vzz_1e21_V_per_m2": 2.05, "asymmetry": 0.75}, "Fe2": {"Vzz_1e21_V_per_m2": -5.47, "asymmetry": 0.73}, "Fe3": {"Vzz_1e21_V_per_m2": -5.91, "asymmetry": 0.57}, "Fe4": {"Vzz_1e21_V_per_m2": -6.31, "asymmetry": 0.83}, "Fe5": {"Vzz_1e21_V_per_m2": -1.25, "asymmetry": 0.06}, "Fe6": {"Vzz_1e21_V_per_m2": 3.7, "asymmetry": 0.96}}}, "structure": {"cell": {"a": 4.777, "b": 8.656, "c": 8.705}, "sites": [["La", "2a", 0, 0, 0], ["W", "2a", 0, 0, 0.3716], ["Fe", "2a", 0, 0, 0.6486], ["Fe", "2b", 0, 0.5, 0.267], ["Fe", "2b", 0, 0.5, 0.7436], ["Fe", "4d", 0, 0.2739, 0.5099], ["Fe", "4d", 0, 0.3587, 0.0086], ["Fe", "8e", 0.2489, 0.2494, 0.7566]], "relaxed_in": "r²SCAN", "starting_structure": "a guess, made by putting other elements into another crystal's structure, and relaxing or resizing it with learned potentials"}, "ground_state": {"method": "r²SCAN", "program": "dft", "energy_above_hull_meV_per_atom": 117, "magnetic_order": "ferrimagnetic"}, "notes_on_the_results": {"notes": ["At W, Fe1, Fe2, Fe3, Fe4, Fe5 and Fe6, a coarser mesh of k-points may change the gradient by up to a quarter, or by 0.04 × 10²¹ V/m² where it is small.", "Where the asymmetry is near 1, Vzz's sign and axis say little."]}, "run_times": {"this_property": ["r²SCAN single point with electric field gradients, 2 runs (13 atoms, spin-polarised): 76 s (540 k-points) and 2.5 min (1,215 k-points) on 16 vCPUs (AMD EPYC)."]}}